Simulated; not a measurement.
{"formula": "La3RuRh", "space_group": "P2_1/c", "property": "Mössbauer parameters", "of": {"nucleus": "99Ru"}, "method": {"name": "r²SCAN", "program": "dft", "known_error": "In our tests its isomer shifts missed 11 measured ones by 0.06 mm/s on average, of a range of 1.9."}, "notes": ["The parameters are for atoms at rest. Velocities are for the γ ray of 89.4 keV. The coupling is eQVzz, for the excited level's tabulated quadrupole moment Q of +231 mb (Stone, IAEA, INDC(NDS)-0833, 2021).", "The isomer shift is against Ru metal, from the density at the nucleus by a straight line that is fitted to the measured shifts of 11 sites. Four of those are complex ions, which we calculated in salts of our own choice. We haven't compared this nucleus's calculated couplings with measured ones."], "structure": {"cell": {"a": 8.782, "b": 7.575, "c": 8.593, "beta": 106.11}, "sites": [["La", "4e", 0.0432, 0.0077, 0.2231], ["La", "4e", 0.2927, 0.6743, 0.1044], ["La", "4e", 0.3488, 0.2086, 0.025], ["Ru", "4e", 0.03, 0.1893, 0.4922], ["Rh", "4e", 0.4069, 0.5231, 0.816]], "relaxed_in": "r²SCAN", "starting_structure": "a calculated one from the Alexandria database"}, "values": {"sites": {"Ru": {"isomer_shift_mm_per_s": 0.07, "quadrupole_coupling_mm_per_s": -0.76, "Vzz_1e21_V_per_m2": -9.83, "asymmetry": 0.54, "Vzz_axis": "at 74° to its shortest bond (to La)"}}}, "ground_state": {"method": "r²SCAN", "program": "dft", "energy_above_hull_meV_per_atom": 54, "magnetic_order": "none"}, "notes_on_the_results": {"notes": ["By Löwdin's projections, Ru's d orbitals hold 7.58 electrons, and dxy + dx²−y² − (dxz + dyz)/2 − dz² is 0.00, with z along the axis of Vzz. These counts move charge from anions to cations, so they compare only between sites with like neighbours, and to about 0.03 electron. A positive imbalance makes Vzz more positive, but uneven p orbitals, which aren't counted, often outweigh it."]}, "run_times": {"this_property": ["r²SCAN single point with electric field gradients, 2 runs (20 atoms): 28 s (168 k-points) and 67 s (360 k-points) on 16 vCPUs.", "r²SCAN single point (20 atoms, 168 k-points): 56 s on 16 vCPUs (AMD EPYC).", "Together these used 40 vCPU-minutes."]}}